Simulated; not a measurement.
{"formula": "C16H12N2O4PbS", "space_group": "P-1", "property": "orbital make-up of the electronic states", "method": {"name": "r²SCAN+rVV10, with Löwdin's projections of the states", "program": "our DFT code", "known_error": "In our tests on 61 crystals, our DFT code and VASP agreed within 0.05 eV on a centre and 1 point on a share nine times in ten, but another choice of orbitals often changes a share by 10 to 60% of itself, and typically moves a centre by 0.1 eV, or by 0.3 for an early metal's d and 0.7 for a metal's p."}, "notes": ["Our DFT code projects the states on free atoms' orbitals, made orthogonal by Löwdin's method, and our own script averages over energy, so counts and shares are approximate.", "A shell's centre is the mean energy of the middle 80% of its filled states, over all its element's atoms, and its marks are the means around their 10% and 90% points. Its count includes its share of the bonds, so a formally empty shell has one too.", "What a shell has below the lowest energy that is counted, as in the 2s bands of N, O and F, is left out, so its count can be short.", "Energies are from the valence-band top, and states are counted down to −12 eV, or −17 for Pb 6s. A shell may have gaps between its marks, so its centre is a mean and needn't be a level. Weight in a distant band can pull a mark far out, and the centre too.", "The shares of the highest filled and the lowest empty state are means over any states that are degenerate with them. Those within 0.3 eV can differ, since a flatter band nearby can outweigh that state.", "The rest of the states lies in shells that aren't named, such as most elements' outer s, or in no orbital, as between the atoms.", "These states are calculated without spin–orbit coupling, which would split Pb 6p.", "The remaining notes are on the crystal's structure and ground state.", "The gap in r²SCAN+rVV10 is typically 20 to 30% too narrow, by our tests."], "values": {"filled_shells": {"N 2p": {"electrons_per_atom": 3.5, "centre_eV": -4.69, "lower_mark_eV": -9.9, "upper_mark_eV": -1.6}, "H 1s": {"electrons_per_atom": 0.7, "centre_eV": -6.13, "lower_mark_eV": -9.7, "upper_mark_eV": -3.3}, "Pb 6s": {"electrons_per_atom": 1.9, "centre_eV": -5.54, "lower_mark_eV": -8.8, "upper_mark_eV": -0.7}, "Pb 6p": {"electrons_per_atom": 1.0, "centre_eV": -3.39, "lower_mark_eV": -7.5, "upper_mark_eV": -1.1}, "C 2p": {"electrons_per_atom": 2.6, "centre_eV": -5.53, "lower_mark_eV": -9.6, "upper_mark_eV": -1.9}, "O 2p": {"electrons_per_atom": 4.7, "centre_eV": -3.39, "lower_mark_eV": -7.2, "upper_mark_eV": -1.0}, "S 3p": {"electrons_per_atom": 4.0, "centre_eV": -2.18, "lower_mark_eV": -6.1, "upper_mark_eV": 0.0}}, "shares_within_0.3_eV_of_the_valence_band_top_percent": {"S 3p": 70, "O 2p": 13, "C 2p": 6, "H 1s": 6, "Pb 6s": 1, "Pb 6p": 1, "N 2p": 1, "the rest": 3}, "shares_within_0.3_eV_of_the_conduction_band_bottom_percent": {"C 2p": 75, "N 2p": 19, "Pb 6p": 1, "O 2p": 1, "the rest": 4}, "shares_of_the_highest_filled_state_percent": {"S 3p": 67, "O 2p": 14, "C 2p": 7, "H 1s": 6, "Pb 6s": 2, "Pb 6p": 1, "N 2p": 1, "the rest": 3}, "shares_of_the_lowest_empty_state_percent": {"C 2p": 81, "N 2p": 14, "Pb 6p": 1, "the rest": 3}}, "structure": {"cell": {"a": 8.126, "b": 8.729, "c": 10.749, "alpha": 76.35, "beta": 80.64, "gamma": 78.05}, "sites": [["N", "2i", 0.0672, 0.2391, 0.3542], ["N", "2i", 0.1883, 0.5129, 0.5976], ["H", "2i", 0.0546, 0.0491, 0.7888], ["H", "2i", 0.1821, 0.7308, 0.1672], ["H", "2i", 0.1463, 0.9432, 0.9739], ["H", "2i", 0.234, 0.1204, 0.2299], ["H", "2i", 0.2652, 0.9247, 0.6342], ["H", "2i", 0.3, 0.9549, 0.0696], ["H", "2i", 0.3793, 0.921, 0.4015], ["H", "2i", 0.3547, 0.3079, 0.6575], ["H", "2i", 0.3903, 0.4968, 0.2476], ["H", "2i", 0.4127, 0.3006, 0.1449], ["H", "2i", 0.4975, 0.2909, 0.4332], ["H", "2i", 0.4999, 0.7192, 0.0127], ["Pb", "2i", 0.0608, 0.5364, 0.8324], ["C", "2i", 0.0036, 0.1416, 0.7113], ["C", "2i", 0.0084, 0.2475, 0.4776], ["C", "2i", 0.0757, 0.1336, 0.5825], ["C", "2i", 0.1275, 0.74, 0.2648], ["C", "2i", 0.1289, 0.6256, 0.4975], ["C", "2i", 0.1952, 0.1246, 0.3307], ["C", "2i", 0.1966, 0.6218, 0.368], ["C", "2i", 0.1911, 0.1805, 0.9622], ["C", "2i", 0.2126, 0.0134, 0.5548], ["C", "2i", 0.2529, 0.0014, 0.9759], ["C", "2i", 0.2744, 0.0108, 0.4281], ["C", "2i", 0.3141, 0.3961, 0.5735], ["C", "2i", 0.3331, 0.499, 0.3458], ["C", "2i", 0.3329, 0.6554, 0.9036], ["C", "2i", 0.3918, 0.3856, 0.4486], ["C", "2i", 0.4719, 0.7431, 0.9134], ["O", "2i", 0.0748, 0.2216, 0.0465], ["O", "2i", 0.2589, 0.2734, 0.8684], ["O", "2i", 0.2678, 0.5725, 0.0029], ["O", "2i", 0.2897, 0.6718, 0.7912], ["S", "2i", 0.4224, 0.9569, 0.8517]], "relaxed_in": "r²SCAN+rVV10", "starting_structure": "a measured one from the Crystallography Open Database"}, "ground_state": {"method": "r²SCAN+rVV10", "program": "our DFT code", "energy_above_hull_meV_per_atom": 201, "magnetic_order": "none"}, "run_times": {"this_property": ["Our DFT code, r²SCAN+rVV10 single point with density of states (72 atoms, 36 k-points, 294-point k-mesh for the density of states): 3.7 min on 16 vCPUs (AMD EPYC)."]}}